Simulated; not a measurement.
{"property": "how strain changes a hop's barrier", "host": "In0.5Ga0.5As ordered in (001) planes", "formula": "InGaAs2", "defect": "an interstitial Cr", "symbol": "Cr_i", "method": "Plane-wave PAW DFT, in a supercell of 256 sites with one k-point away from Γ, Gaussian smearing of 0.01 eV and no symmetry, at 0 K and without vibrations, dispersion or spin–orbit coupling. The starts are the lowest form and the highest saddle of the lowest path for long-range travel that a search with elastic bands had found in r²SCAN, without strain and with an older build. r²SCAN relaxed the atoms to 0.005 eV/Å without strain, and to 0.01 at each strain of the series. The saddle, to twice those forces, came from a minimum-mode search that tested its curvature and order once but not its ends, and was mostly followed by relaxations across that mode and our own Newton steps along it. HSE06 and PBEsol each moved the atoms again, without strain. Each method has its own lattice and elastic constants, and its cutoff's middle is 570 eV in r²SCAN, 390 eV in HSE06 and 390 eV in PBEsol. Each relaxed cell was searched for lower electronic states, with an open shell's net spin held. A strained one starts from the unstrained structure and magnetic order, so another form may come lower under strain. Dipoles come from the stress less the perfect supercell's, averaged over the defect's own symmetry. Charged formation energies have Kumagai and Oba's correction, with r²SCAN's static permittivity and its slope in the strain. Their dipoles take the band edge's own slope, in place of the program's estimated offset. A barrier is a plain difference of energies.", "known_error": "This kind missed its check against measurements. The main methods missed five measured migration volumes, all small, by 93% of their mean size on average. Only one was in a host with a gap, germanium, where r²SCAN has the right sign but over twice the size. No saddle's anisotropy was checked. A migration volume can depend on the supercell's size, mostly in oxides and Ge. In r²SCAN a larger supercell changed 13 of 77 migration volumes by over 10% and 0.5 Å³, with a median of 19% among those. Ten of them were among the 32 in oxides, and two among the five in Ge.", "definitions": "Strain and stress are positive in tension. The conventional cell's a lies along x and its b in the plane of x and y, and tensors are listed as xx, yy, zz, yz, xz and xy. The elastic dipole is minus the formation energy's slope in the strain, with the atoms' chemical potentials fixed. The relaxation volume is that energy's slope in the pressure, where 1 Å³ is 6.24 meV/GPa. It's the crystal's change of volume at a fixed number of sites. An atom's listed neighbours are only its nearest, and may leave out bonds that are over about a tenth longer. This ordered cell's [1 0 0] is zinc blende's [1 1 0]. A charged defect's values depend on where its electrons go, and have the Fermi level tied to the valence band's top unless they name the conduction band. Where a strain splits either edge, dipoles and slopes take its mean. The barrier is the saddle's energy over the lowest form's, which needn't lie beside it, and leaves out the defect's formation. The migration dipole is the saddle's less the mean over the lowest form's orientations, and a positive migration volume means that pressure raises the barrier. Under biaxial strain the crystal is a film on the named plane with a free face, and under uniaxial stress a bar along the named direction with free sides, both by linear elasticity. Slopes are for the printed orientation under each equivalent plane or direction. The series takes at each sign the one that lowers the energy most, as if the defect could turn, and does so for the form and the saddle separately, so it gives the easiest copy of this hop, which needn't be enough for long-range travel. The barrier's slopes hold only while a strain splits the lowest form's orientations by less than kT.", "notes": ["Another path's top lay within 0.15 eV of this saddle, and could come lower under strain.", "This charge needn't be the stable one at a given Fermi level.", "Without strain, one such path runs only within one plane, or any equivalent one, and the search found none as low that spreads further."], "host_crystal": {"space_group": "P-4m2", "a_b_c_Å": {"r²SCAN": [4.153, 4.153, 5.922], "HSE06": [4.16, 4.16, 5.926], "PBEsol": [4.144, 4.144, 5.903]}, "volume_per_atom_Å3": {"r²SCAN": 25.54, "HSE06": 25.64, "PBEsol": 25.35}, "bulk_modulus_GPa": {"r²SCAN": 64, "HSE06": 64, "PBEsol": 61}, "elastic_constants_in_r²SCAN_GPa": {"C11": 118, "C12": 25, "C13": 48, "C33": 99, "C44": 46, "C66": 24}, "band_gap_eV": {"r²SCAN": 0.3, "HSE06": 0.61}, "gap_under_pressure_meV_per_GPa": {"r²SCAN": 96.0, "HSE06": 103.9}}, "lowest_form": {"charge": 1, "net_spin_μB": 5, "structure_in_r²SCAN": {"point_group_within_0.04_Å": "-42m", "in_words": "One Cr lies between the sites, with 4 As at 2.57 Å, 4 Ga at 3.00 Å and 2 In at 3.03 Å. The largest moments, in μB, are 3.94 on Cr, 0.11 on As, 0.11 on As and 0.11 on As.", "nearest_atoms_Å": ["Cr 0.00 0.00 0.00", "As 0.00 2.15 -1.41", "As 2.15 0.00 1.41", "As -2.15 0.00 1.41", "As 0.00 -2.15 -1.41", "Ga 2.12 2.12 0.00", "Ga -2.12 2.12 0.00", "Ga -2.12 -2.12 0.00", "Ga 2.12 -2.12 0.00", "In 0.00 0.00 -3.03", "In 0.00 0.00 3.03"]}, "Bader_charges_and_volumes_in_r²SCAN": "Cr +0.74 e and 14.2 Å³; the perfect host's As -0.80 e and 30.9 Å³; the perfect host's Ga +0.78 e and 17.3 Å³; the perfect host's In +0.83 e and 22.9 Å³", "elastic_dipole_eV": {"r²SCAN": [6.4, 6.4, 4.8, 0.0, 0.0, 0.0], "HSE06": [6.5, 6.5, 4.7, 0.0, 0.0, 0.0]}, "relaxation_volume_Å3": {"r²SCAN": 14.9, "HSE06": 14.8}, "relaxation_volume_with_the_Fermi_level_at_the_conduction_band_Å3": {"r²SCAN": 30.2, "HSE06": 31.5}}, "saddle": {"charge": 1, "net_spin_μB": 5, "structure_in_r²SCAN": {"point_group_within_0.04_Å": "m", "in_words": "One Cr lies between the sites, with 3 As at 2.48 to 2.53 Å, 2 Ga at 2.59 Å and 1 In at 2.75 Å. The largest moments, in μB, are 3.92 on Cr, 0.14 on As, 0.13 on As and 0.13 on As.", "nearest_atoms_Å": ["Cr 0.00 0.00 0.00", "As 1.06 0.00 2.24", "As -1.16 -2.14 -0.69", "As -1.16 2.14 -0.69", "Ga 1.06 -2.23 0.79", "Ga 1.06 2.23 0.79", "In -1.23 0.00 -2.46"]}, "Bader_charges_and_volumes_in_r²SCAN": "Cr +0.73 e and 14.9 Å³", "elastic_dipole_eV": {"r²SCAN": [9.2, 7.9, 6.6, 0.0, 1.6, 0.0], "HSE06": [8.8, 8.2, 6.5, 0.0, 1.8, 0.0]}, "relaxation_volume_Å3": {"r²SCAN": 20.0, "HSE06": 19.7}, "relaxation_volume_with_the_Fermi_level_at_the_conduction_band_Å3": {"r²SCAN": 35.4, "HSE06": 36.3}}, "hop": {"largest_moves_between_its_ends": "Cr by (2.1, 0.0, -1.2) Å", "barrier_eV": {"r²SCAN": 0.37, "HSE06": 0.41, "PBEsol": 0.37}, "migration_dipole_eV": {"r²SCAN": [2.8, 1.5, 1.8, 0.0, 1.6, 0.0], "HSE06": [2.3, 1.7, 1.8, 0.0, 1.8, 0.0], "PBEsol": [3.0, 1.3, 1.8, 0.0, 1.1, 0.0]}, "migration_volume_Å3": {"r²SCAN": 5.1, "HSE06": 4.8, "PBEsol": 5.3}, "slopes_of_the_barrier": {"meV_per_%_of_biaxial_strain": {"(0 0 1)": {"r²SCAN": -25, "HSE06": -23, "PBEsol": -25}}, "meV_per_%_of_strain_under_uniaxial_stress": {"[1 0 0]": {"r²SCAN": -19, "HSE06": -14, "PBEsol": -21}, "[0 1 0]": {"r²SCAN": -6, "HSE06": -9, "PBEsol": -2}}}, "classical_rates_with_an_assumed_prefactor_of_1e13_per_s": {"at_400_°C": {"log10_of_hops_per_s": {"r²SCAN": 10.2, "HSE06": 9.9, "PBEsol": 10.2}, "factor_at_1_GPa_of_pressure": {"r²SCAN": 0.58, "HSE06": 0.59, "PBEsol": 0.57}, "range_of_the_methods_in_decades": 0.3}}}, "agreement_of_the_methods": "Each of the defect's volumes and slopes has 2 to 3 methods. Of the 8 that aren't close to zero, they agree on every sign, and their range is a median 6% of the largest size.", "series_in_r²SCAN": {"hydrostatic_pressure": {"volume_change_%": [-1.5, 0.0, 1.5], "pressure_GPa": [1.0, 0.0, -0.92], "lowest_form": {"mean_distance_from_Cr_to_its_4_nearest_As_Å": [2.564, 2.572, 2.58]}, "saddle": {"mean_distance_from_Cr_to_its_3_nearest_As_Å": [2.504, 2.513, 2.522]}, "barrier_eV": [0.404, 0.373, 0.343]}, "biaxial_strain_on_(0 0 1)": {"strain_%": [-2.0, -1.0, 0.0, 1.0, 2.0], "stress_GPa": [-2.09, -1.01, 0.0, 0.94, 1.8], "volume_change_per_unit_strain": 1.04, "lowest_form": {"mean_distance_from_Cr_to_its_4_nearest_As_Å": [2.561, 2.566, 2.572, 2.577, 2.583]}, "saddle": {"mean_distance_from_Cr_to_its_3_nearest_As_Å": [2.497, 2.506, 2.513, 2.52, 2.527]}, "barrier_eV": [0.425, 0.399, 0.373, 0.348, 0.325]}, "uniaxial_stress_along_[1 0 0]_unless_another_is_named": {"strain_%": [-1.0, 0.0, 1.0], "stress_GPa": [-0.98, 0.0, 0.93], "volume_change_per_unit_strain": 0.51, "lowest_form": {"mean_distance_from_Cr_to_its_4_nearest_As_Å": [2.569, 2.572, 2.575]}, "saddle": {"direction": ["[0 1 0]", null, "[1 0 0]"], "mean_distance_from_Cr_to_its_3_nearest_As_Å": [2.508, 2.513, 2.514]}, "barrier_eV": [0.38, 0.373, 0.353]}}, "run_times": ["r²SCAN relaxation and search for lower states of the perfect supercell, in the DFT code (256 atoms): 407 s on 32 vCPUs (AMD EPYC).", "r²SCAN relaxation and search for lower states, in the DFT code (257 atoms): 3,366 s on 32 vCPUs (Intel Xeon).", "r²SCAN relaxations and searches for lower states under strain of the perfect supercell, in the DFT code, 4 runs (256 atoms): 716 to 1,276 s each on 32 vCPUs (AMD EPYC).", "r²SCAN relaxations and searches for lower states under strain, in the DFT code (257 atoms): 7,832 s on 32 vCPUs (Intel Xeon).", "r²SCAN saddle search and search for lower states, in the DFT code (257 atoms): 4,842 s on 32 vCPUs (AMD EPYC).", "r²SCAN saddle searches and searches for lower states under strain, in the DFT code (257 atoms): 23,018 s on 32 vCPUs (Intel Xeon).", "HSE06 relaxation and search for lower states of the perfect supercell, in the DFT code (256 atoms): 104 s on one H200.", "HSE06 relaxation and search for lower states, in the DFT code (257 atoms): 108 s on one H100.", "HSE06 saddle search and search for lower states, in the DFT code (257 atoms): 114 s on one H100.", "PBEsol relaxation and search for lower states of the perfect supercell, in the DFT code (256 atoms): 207 s on 32 vCPUs (AMD EPYC).", "PBEsol relaxation and search for lower states, in the DFT code (257 atoms): 581 s on 32 vCPUs (Intel Xeon).", "PBEsol saddle search and search for lower states, in the DFT code (257 atoms): 704 s on 32 vCPUs (Intel Xeon)."]}